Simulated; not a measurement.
{"formula": "BiSiTe3", "space_group": "P-31m", "property": "point defect", "of": {"defect": "O on Te's site"}, "method": {"name": "r²SCAN+rVV10 supercell at one k-point, searched from several starting structures in PBEsol, corrected for its size, and set against HSE06's band edges", "program": "VASP 6.6.1, with our DFT code for the band edges and the permittivity, and pydefect 0.10.1 for the correction", "known_error": "This sort of defect wasn't checked systematically, but donors' levels deeper than 0.1 eV were 0.4 eV from measured ones on average, and anion vacancies' 0.6 eV; formation energies were 0.5 eV off for Schottky and Frenkel pairs, nearly all in halides, and a like calculation of neutral oxygen vacancies was 0.8 eV off."}, "notes": ["Charges from +2 to −2 were calculated, in a supercell of 50 atoms whose images lie 10.3 Å apart. There, at one mean-value k-point, away from Γ, VASP relaxed 16 defect structures with PBEsol, and then, with r²SCAN+rVV10, the best at each charge that the defect held. A relaxation stops, often at its first step in the second functional, once it is predicted to gain under 4 meV more in the first or 8 meV in the second, and that gain is counted. One that runs out of steps may have up to 50 meV left. The size correction (after Kumagai and Oba) uses a static permittivity of 10 to 34 by axis.", "O₂ is taken as no richer than at 1000 K and 1 bar, and all else is at 0 K.", "An electron that might trap itself beside it wasn't sought. Only the nearest neighbours are listed, so longer bonds may be left out.", "The remaining notes are on the crystal's structure and ground state.", "The ground state's two gaps alone don't show whether spin–orbit coupling has inverted the bands.", "Without spin–orbit coupling, the gap in r²SCAN+rVV10 of a compound of Pb, Bi or Po can be far wider than the real one, as it is in PbTe and Bi₂Te₃.", "With spin–orbit coupling a gap in r²SCAN+rVV10 is usually too narrow, unless the bands are inverted, so it needn't be nearer the real one than the gap without."], "caution": "Some of these results are doubtful; see the notes after them.", "structure": {"cell": {"a": 7.294, "c": 7.306}, "sites": [["Bi", "2c", "1/3", "2/3", 0], ["Si", "2e", 0, 0, 0.1584], ["Te", "6k", 0.3265, 0, 0.2725]], "relaxed_in": "r²SCAN+rVV10", "starting_structure": "a calculated one, made by putting other elements into a structure from the Materials Project or the Crystallography Open Database and relaxing it with the learned potential PET-OMat"}, "values": {"host_band_gap_eV": 1.18, "stable_charges": [0, -2], "further_charges_may_be_stable": true, "transition_levels": [{"charges": "0/-2", "above_valence_band_eV": 0.81, "below_conduction_band_eV": 0.37}], "formation_energy_with_fermi_level_at_valence_band_top_eV": {"0": 2.33, "-2": 3.95}, "formation_energy_with_fermi_level_in_mid_gap_eV": 2.33, "growth_for_these_energies": {"favours_the_defect": "most", "chemical_potentials_from_elements_at_0_K_eV": {"O": -4.58, "Te": -0.29}, "in_equilibrium_with": ["elemental Si", "solid Bi₂Te₃ from the Materials Project", "solid SiO₂ from the Materials Project"]}}, "ground_state": {"method": "r²SCAN+rVV10", "program": "our DFT code", "energy_above_hull_meV_per_atom": 0, "magnetic_order": "none"}, "notes_on_the_results": {"notes": ["Aligned by the mean electrostatic potential, HSE06's valence-band top lies 0.16 eV below r²SCAN+rVV10's, and its conduction-band bottom 0.08 eV above r²SCAN+rVV10's, whose gap is 0.94 eV with the supercell's settings. These values leave out spin–orbit coupling, which narrows the ground state's gap by 0.71 eV. Unless it is said below, a deep level stays put while those edges move, so its depth changes by that edge's shift.", "The level (0/−2) is where those two charges cross, but the charge −1 may be stable between them, since its hole might trap itself in so polar a crystal, and no distortion that would trap it was calculated. The charge of 0 may not be stable at all, since the state at a charge of −1 may lie lower.", "At a charge of 0, it has 1 Si at 1.63 Å, where Te had 1 Si at 2.52 Å, and lies 1.1 Å off the site. At a charge of −2, it has 1 Si at 1.61 Å, where Te had 1 Si at 2.52 Å, and lies 1.0 Å off the site, and one Bi atom has moved 1.0 Å towards the defect's site.", "These further numbers aren't settled. A state at a charge of −1 isn't counted, since a carrier might trap itself more deeply. If it is counted, then by r²SCAN+rVV10's own states, at +2, 0, −1 and −2, the metastable (−1/−2) lies 0.55 eV below the conduction-band bottom.", "These numbers aren't settled, and are only for information. With the Fermi level at the valence-band top, the formation energy came out at 4.33 eV at a charge of +2."]}, "run_times": {"this_property": ["Our DFT code, r²SCAN single point, 2 runs (10 atoms): 8 s (4×4×4 k-mesh) and 16 s (5×5×5 k-mesh) on 4 vCPUs (Intel Xeon).", "Our DFT code, r²SCAN single point with band energies, 3 runs (10 atoms, 4×4×4 k-mesh): from 8 s (bands at 10 k-points) to 12 s (bands at 34 k-points) on 4 vCPUs, summing to 29 s.", "Our DFT code, HSE06 single point with band energies (10 atoms, 4×4×4 k-mesh, bands at 2 k-points): 2.0 min on 16 vCPUs (Intel Xeon).", "Our DFT code, r²SCAN DFPT Γ-point phonons, permittivity and Born charges with their ground state (10 atoms, 81 k-points, 375-point k-mesh for the density and further k-points of its own for the field's response): 5.4 min on 4 vCPUs (AMD EPYC).", "pydefect, finite-size charge corrections, 16 runs: 2 to 3 s each on 4 vCPUs (AMD EPYC), summing to 40 s.", "Its runs, timed or not, include those on the perfect crystal, and any on an element, but not those behind its hull of competing phases."]}}